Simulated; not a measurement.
{"formula": "LaMg2Sn2", "space_group": "P4/mmm", "property": "electric field gradients and quadrupole couplings", "method": {"name": "r²SCAN", "program": "dft", "known_error": "In our tests on 74 crystals, 83 quadrupole couplings of various elements lay typically 10% from the measured ones, and within 25% four times in five, though small ones can be far off."}, "notes": ["The gradients are for atoms at rest. Vzz is the tensor's principal value of largest size. A coupling is the size of eQVzz/h, for the isotope's tabulated quadrupole moment Q (Stone, IAEA, INDC(NDS)-0833, 2021).", "Spin–orbit coupling is left out, which can move the gradients at and beside Sn. In our tests it moved some heavy elements' by next to nothing, and Bi's in Bi₂Se₃ by over half."], "caution": "Some of these results are doubtful; see the notes after them.", "structure": {"cell": {"a": 4.54, "c": 6.506}, "sites": [["La", "1a", 0, 0, 0], ["Mg", "2e", 0, 0.5, 0.5], ["Sn", "2h", 0.5, 0.5, 0.2145]], "relaxed_in": "r²SCAN", "starting_structure": "a calculated one from the Alexandria database"}, "values": {"sites": {"La": {"Vzz_1e21_V_per_m2": 4.05, "asymmetry": 0.0, "Vzz_axis": "along c", "isotope": "139La", "quadrupole_coupling_size_MHz": 20.2, "highest_NQR_line_MHz": 4.32}, "Mg": {"Vzz_1e21_V_per_m2": 0.6, "asymmetry": 0.32, "isotope": "25Mg", "quadrupole_coupling_size_MHz": 2.9, "highest_NQR_line_MHz": 0.853}, "Sn": {"Vzz_1e21_V_per_m2": 13.2, "asymmetry": 0.0}}}, "ground_state": {"method": "r²SCAN", "program": "dft", "energy_above_hull_meV_per_atom": 55, "magnetic_order": "none"}, "notes_on_the_results": {"notes": ["At Mg and Sn, a coarser mesh of k-points may change the gradient by up to a quarter, or by 0.04 × 10²¹ V/m² where it is small.", "The remaining notes are on the crystal's structure and ground state.", "Another structure of this formula, one from Alexandria in space group I4/mmm, lies 20 meV per atom below the crystal."]}, "run_times": {"this_property": ["r²SCAN single point with electric field gradients, 2 runs (5 atoms): 16 s (1,372 k-points) and 28 s (2,916 k-points) on 4 vCPUs (Intel Xeon)."]}}